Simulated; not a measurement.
{"material": "amorphous Fe₇₉B₁₁Si₁₀", "nominal_atomic_percent": {"B": 11.0, "Fe": 79.0, "Si": 10.0}, "how_its_cells_were_made": "The learned potential PET-OMat-S 1.0 cooled 4 melts of about 100 atoms (starting temperature 2400 to 2500 K) at 66 to 70 K/ps, with its pressure corrected to DFT's, to 45% of their starting temperature, and then to 300 K in a few ps. VASP, in r²SCAN at one k-point, with collinear spin from a ferromagnetic start, then relaxed each glass's atoms and volume at 0 K. So fast a quench leaves more disorder than a real glass has, and the composition may really crystallise or unmix.", "cell": "Number 4 of 4. One cell's values scatter about the glass's.", "atoms_in_the_cell": {"B": 12, "Fe": 81, "Si": 10}, "structure": {"method": "A learned potential's quench, relaxed in r²SCAN by VASP.", "cubic_cell_side_angstrom": 10.451, "positions_angstrom": {"B": [[8.92, 5.14, 3.15], [2.02, 5.2, 6.85], [7.59, 6.32, 9.23], [3.36, 6.8, 1.26], [7.1, 7.35, 5.87], [4.21, 8.25, 2.17], [9.1, 9.08, 9.13], [4.16, 7.66, 5.23], [9.76, 4.11, 4.41], [0.18, 2.39, 1.7], [7.37, 7.69, 2.07], [5.86, 0.85, 0.17]], "Fe": [[10.32, 5.66, 6.89], [0.33, 0.34, 2.61], [8.88, 3.71, 6.37], [8.98, 10.22, 7.2], [4.69, 10.42, 2.79], [6.99, 10.34, 3.68], [0.02, 6.25, 4.24], [6.5, 0.5, 7.56], [2.28, 6.52, 5.21], [3.97, 8.42, 0.17], [6.49, 3.9, 5.52], [5.14, 4.14, 3.54], [8.32, 7.9, 3.98], [6.1, 9.35, 1.22], [7.39, 5.75, 7.31], [3.91, 6.4, 7.0], [5.05, 1.98, 8.96], [8.26, 5.64, 5.08], [7.8, 8.08, 0.04], [0.65, 8.38, 5.47], [7.81, 5.77, 0.73], [3.71, 0.58, 0.17], [2.08, 9.6, 9.31], [6.15, 4.7, 9.73], [7.01, 1.4, 1.8], [1.59, 7.3, 10.28], [4.12, 6.47, 3.4], [5.18, 4.58, 7.6], [9.44, 10.01, 4.7], [1.19, 4.06, 5.31], [7.47, 8.37, 8.05], [4.91, 2.23, 6.35], [5.4, 8.42, 6.79], [0.15, 2.98, 10.1], [7.57, 1.51, 5.66], [7.23, 2.49, 10.07], [4.3, 4.78, 1.36], [9.55, 6.88, 9.02], [1.23, 4.9, 8.93], [3.69, 4.39, 5.52], [9.43, 6.9, 1.97], [2.27, 2.88, 1.52], [5.43, 9.67, 9.23], [4.9, 10.38, 5.28], [7.74, 0.02, 9.85], [1.73, 6.8, 2.58], [3.06, 3.67, 7.73], [3.69, 5.93, 9.63], [5.56, 6.85, 1.25], [2.18, 9.12, 1.59], [10.13, 1.76, 5.53], [5.68, 7.08, 9.11], [7.85, 3.43, 3.65], [0.26, 8.64, 7.98], [8.55, 9.56, 2.08], [9.26, 1.14, 0.78], [1.86, 0.19, 4.66], [6.84, 5.87, 3.11], [1.74, 6.98, 7.81], [8.8, 3.56, 1.35], [3.51, 2.3, 4.03], [2.54, 4.6, 3.33], [10.28, 9.05, 0.43], [10.35, 0.41, 9.16], [3.04, 8.7, 3.88], [1.05, 0.23, 7.02], [0.52, 3.05, 7.53], [2.82, 8.88, 6.39], [3.77, 0.32, 7.62], [5.6, 6.12, 5.34], [0.29, 4.37, 2.47], [1.03, 2.38, 3.64], [8.81, 4.41, 8.91], [2.12, 1.74, 8.89], [9.07, 7.68, 6.35], [5.79, 8.24, 3.71], [8.88, 1.93, 8.16], [1.98, 5.11, 0.8], [4.68, 2.25, 1.63], [1.29, 0.89, 0.53], [2.42, 1.98, 6.15]], "Si": [[5.84, 1.91, 3.98], [3.69, 8.18, 8.42], [8.88, 1.41, 3.3], [2.64, 0.81, 2.45], [3.48, 3.47, 10.02], [0.21, 8.55, 3.11], [7.29, 9.43, 5.75], [10.19, 5.38, 0.28], [6.9, 3.05, 7.72], [6.48, 3.9, 1.59]]}}, "density": {"method": "The volume that VASP's r²SCAN gave after the learned potential's quench.", "known_error": "Against 31 measured amorphous metals it was 3% high on average, and its root-mean-square error in a change was 9%.", "g_per_cm3": 7.18}}